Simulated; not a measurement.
{"formula": "Hf2Zr3Rh2", "space_group": "C2/m", "property": "Bader charges", "method": {"name": "r²SCAN, with Bader's analysis of the density", "program": "our DFT code", "known_error": "In our tests on over 100 crystals, our DFT code's and VASP's mean charges of an element differed by 0.01 e in the median, and by about 0.3 e at most, in perchlorates, where our DFT code's match a calculation with all the electrons."}, "notes": ["Sites are numbered by element in the order of the structure's list, and are given only where an element's atoms differ by 0.05 e or more.", "A Bader charge is not an oxidation state: in a salt it's usually smaller, and in an alloy it also counts how the atoms share the space.", "Our own script averages the atoms' charges, and gives any maximum of the density on a bond between two like atoms of a non-metal or metalloid to those atoms.", "Electrons between the atoms, as in an electride, count as an atom's unless the density has a maximum there.", "The values leave out spin–orbit coupling."], "values": {"mean_charges_e": {"Hf": 0.79, "Zr": 0.95, "Rh": -2.22}, "charges_of_unlike_sites_e": {"Zr1": 1.1, "Zr2": 0.88}, "mean_basin_volumes_Å3": {"Hf": 19.7, "Zr": 17.8, "Rh": 25.1}}, "structure": {"cell": {"a": 11.338, "b": 3.287, "c": 8.38, "beta": 113.61}, "sites": [["Hf", "4i", 0.3416, 0, 0.18], ["Zr", "2a", 0, 0, 0], ["Zr", "4i", 0.111, 0, 0.4459], ["Rh", "4i", 0.3316, 0, 0.7685]], "relaxed_in": "r²SCAN", "starting_structure": "a calculated one from the Alexandria database"}, "ground_state": {"method": "r²SCAN", "program": "our DFT code", "energy_above_hull_meV_per_atom": 70, "magnetic_order": "none"}, "run_times": {"this_property": ["Our DFT code, r²SCAN single point with Bader charges (7 atoms, 735 k-points): 18 s on 16 vCPUs (AMD EPYC)."]}}